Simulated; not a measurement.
{"formula": "Mg2IrPt9", "space_group": "P4/mmm", "property": "relaxed structure and formation energy", "method": {"name": "r²SCAN", "program": "our DFT code", "known_error": "On alloys and other crystals with few anions or none in our tests, it missed measured formation enthalpies by 0.05 eV per atom and volumes by 1.5% on average. Its competing phases and elements may have used any of our builds. Put on one zero, their energies agreed within 0.13 meV per atom in nine of ten, but about one magnetic run in fifty ended in another state."}, "notes": ["A learned potential took the relaxation's first steps, and DFT finished it. No distortion of lower symmetry was looked for, except any that an order of spins or orbitals brings, so the crystal may be unstable against one.", "The values with spin–orbit coupling rest on a further run, with no atom moved and the spins started along c. All the others leave it out. In our tests on six compounds, our DFT code and VASP differed by 0.01 eV per atom on average in the coupling's effect on the formation energy.", "The hull is built from a list of measured and predicted phases of these elements, in the same method. Most of those were relaxed by a learned potential and then loosely by DFT, which in a few left the potential's cell as it was.", "In our tests the cohesive energies of 22 transition metals missed by 0.4 eV per atom on average, and a compound carries its elements' errors in proportion.", "The states at the Fermi level are averaged over about 0.1 eV.", "A label such as Pt1 counts that element's sites, in the structure's order.", "The formation energy is relative to hcp Mg, fcc Ir and fcc Pt.", "Our list of phases has no other structure of this formula, so none was compared.", "The magnetic orders were compared without spin–orbit coupling, which is strong on Ir, and can change which is lowest.", "r²SCAN can give a metal moments that are too large, or that the real one lacks, and can choose the wrong order."], "caution": "Some of these results are doubtful; see the notes after them.", "values": {"formation_energy_eV_per_atom": -0.389, "energy_above_hull_meV_per_atom": 46, "cohesive_energy_eV_per_atom": 5.53, "band_gap_eV": 0.0, "states_at_fermi_level_per_eV_per_atom": 0.83, "unenhanced_sommerfeld_coefficient_mJ_per_K2_per_mol_of_atoms": 1.95, "density_g_per_cm3": 18.27, "volume_Å3_per_atom": 15.12, "magnetic_order": "ferromagnetic", "kind_of_order_is_decided_in_this_method": false, "net_moment_μB_per_formula_unit": 1.79, "formation_energy_with_spin_orbit_eV_per_atom": -0.373, "band_gap_with_spin_orbit_eV": 0.0, "states_at_fermi_level_with_spin_orbit_per_eV_per_atom": 0.88, "dimensions_of_bonding": 3, "is_polar": false, "nearest_neighbours_Å": {"Mg–Pt": 2.76, "Ir–Pt": 2.77, "Pt–Pt": 2.77}, "neighbours": {"Mg": "12 Pt (4 at 2.76, 4 at 2.77 and 4 at 2.81 Å) [cuboctahedron]", "Ir": "12 Pt at 2.77 Å [cuboctahedron]", "Pt1": "4 Ir at 2.77 Å and 8 Pt at 2.77 Å [cuboctahedron]", "Pt2": "4 Mg at 2.76 Å and 8 Pt at 2.77 Å [cuboctahedron]", "Pt3": "4 Mg at 2.77 Å and 8 Pt (4 at 2.77 and 4 at 2.79 Å) [cuboctahedron]", "Pt4": "8 Pt (6 at 2.77 and 2 at 2.79 Å), 2 Ir at 2.77 Å and 2 Mg at 2.81 Å [cuboctahedron]"}, "shortest_distances_of_other_pairs_Å": {"Mg–Mg": 3.89, "Ir–Ir": 3.92, "Mg–Ir": 3.97}, "lowest_mixture_of_other_formulas": [{"formula": "MgPt7", "space_group": "Fm-3m", "share_of_atoms": 0.5, "formation_energy_eV_per_atom": -0.348, "structure_is_from": "the Materials Project"}, {"formula": "MgPt3", "space_group": "Pm-3m", "share_of_atoms": 0.417, "formation_energy_eV_per_atom": -0.625, "structure_is_from": "the Materials Project"}, {"formula": "Ir", "share_of_atoms": 0.083}], "energy_above_that_mixture_meV_per_atom": 46}, "structure": {"cell": {"a": 3.916, "c": 11.835}, "sites": [["Mg", "2g", 0, 0, 0.3358], ["Ir", "1a", 0, 0, 0], ["Pt", "1c", 0.5, 0.5, 0], ["Pt", "2e", 0, 0.5, 0.5], ["Pt", "2h", 0.5, 0.5, 0.334], ["Pt", "4i", 0, 0.5, 0.166]], "relaxed_in": "r²SCAN", "before_relaxation": {"source": "a calculated one from the Alexandria database", "space_group": "P4/mmm", "cell": {"a": 3.941, "c": 11.975}, "sites": [["Mg", "2g", 0, 0, 0.3354], ["Ir", "1a", 0, 0, 0], ["Pt", "1c", 0.5, 0.5, 0], ["Pt", "2e", 0, 0.5, 0.5], ["Pt", "2h", 0.5, 0.5, 0.334], ["Pt", "4i", 0, 0.5, 0.1658]]}}, "notes_on_the_results": {"notes": ["The magnetic order is undecided, since the lowest states are too close to rank with confidence."]}, "run_times": {"relaxation_and_ground_state": ["The learned potential PET-MAD, first guess at the structure, which DFT may not use (12 atoms): 14 s on 4 vCPUs (AMD EPYC).", "Our DFT code, r²SCAN single point, 6 runs (12 atoms): from 15 s (243 k-points, light settings) to 40 s (256 k-points, spin-polarised, light settings) on 4 vCPUs (Intel Xeon), summing to 2.8 min.", "Our DFT code, r²SCAN single point, 9 runs (spin-polarised): from 18 s (12 atoms, 486 k-points) to 93 s (48 atoms, 64 k-points, light settings) on 16 vCPUs (Intel Xeon), summing to 6.1 min.", "Our DFT code, r²SCAN relaxation (12 atoms, 196 k-points, spin-polarised, 5 steps): 18 s on 16 vCPUs (Intel Xeon).", "Our DFT code, r²SCAN single point with band energies (12 atoms, 648 k-points, bands at 126 k-points, spin-polarised): 87 s on 16 vCPUs (Intel Xeon).", "Our DFT code, r²SCAN single point with density of states (12 atoms, 128 k-points, 1,024-point k-mesh for the density of states, spin-polarised): 11 s on 16 vCPUs (AMD EPYC).", "Our DFT code, r²SCAN+SOC single point with density of states (12 atoms, 128 k-points, 1,024-point k-mesh for the density of states): 56 s on 16 vCPUs (Intel Xeon).", "Together these used 2.6 vCPU-hours."]}}